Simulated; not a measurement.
{"material": "amorphous SiO₂/largely crystalline HfO₂ with an oxide layer of 50% B and 50% Lu", "family": "dipole layers between amorphous silica and largely crystalline hafnia", "design": {"dopant": "B", "codopant": "Lu", "share": 50}, "added_cations_1e14_per_cm2": {"B": 3.63, "Lu": 3.63}, "method": "Learned potentials made this structure. NEP89 quenched the two films, and PET-MAD relaxed them, and then, with every mass set to 25 u, melted the middle of the stack at 5000 K, held it at 3200 K for 4.5 ps, cooled it to 1400 K in 9 ps and then to 100 K, and relaxed it. r²SCAN at 500 eV (PAW, Γ point, dipole correction) then relaxed it for up to 12 steps, towards 0.12 eV/Å. Atoms tagged 0 stayed where the potentials put them, and those tagged 2 moved as one body. The undoped stacks' and crystalline oxides' values were calculated beforehand in the DFT code, with the same PAW files. A threshold shift is the vacuum step of a blank, which is the same stack with a layer of HfO₂, less this stack's.", "check_against_measurements": "This method missed its check: for six elements, differences between mean shifts were 0.32 V off, where 0.25 was allowed and predicting no change gives 0.44. That supports a large change's direction, and not its size. The other quantities are unchecked. No measured shift was compared for B. No measured shift was compared for Lu.", "limits": "There is no silicon channel, gate metal or fixed charge, and the layer was put at the interface by hand. The potentials have no explicit long-range electrostatics. PET-MAD's energies favour large dipoles more than r²SCAN's do, so it probably exaggerates differences between layers. The slab's free faces can set its gap. The melt's height is fixed by an assumed volume for each oxide, which the added thickness mostly repeats.", "note": "This is one small glass. Its step scatters from glass to glass by 0.6 to 1.2 V, depending on the layer, so only the mean of many is a prediction. A state's shares are as the DFT code divides it among the atoms, and another division would give other shares.", "zero_of_the_shifts": "The blank only adds HfO₂ to HfO₂, which should shift nothing, yet its vacuum step lies 0.26 ± 0.05 V from that of the stack with no layer, for an unknown cause. So the zero of these shifts is unsure by about that much, and those from the blank were mostly more negative than the measured ones. This layer's mean shift is negative from the blank and positive from the stack with no layer, so the calculation doesn't show which way it moves a threshold.", "threshold_shift_of_all_cells_V": {"mean": -0.141, "standard_error": 0.079, "cells": 125, "mean_from_the_stack_with_no_layer": 0.133}, "r2SCAN": {"vacuum_step_hafnia_less_silica_eV": -0.364, "slab_gap_eV": 3.626, "highest_filled_state_shares": {"Si": 0.0, "O": 0.94, "Hf": 0.06, "Lu": 0.0, "B": 0.0}, "lowest_empty_state_shares": {"Si": 0.0, "O": 0.47, "Hf": 0.53, "Lu": 0.0, "B": 0.0}, "threshold_shift_V": -0.796, "largest_force_left_eV_per_angstrom": 0.112, "dopants": {"B": {"effective_coordination_number": 2.95, "oxygen_bond_angstrom": 1.372, "share_of_its_oxygens_on_Si": 0.1, "share_of_its_oxygens_on_Hf": 0.6}, "Lu": {"effective_coordination_number": 5.32, "oxygen_bond_angstrom": 2.222, "share_of_its_oxygens_on_Si": 0.21, "share_of_its_oxygens_on_Hf": 0.68}}, "Si_O_Si_bridges": 45, "oxygens_on_one_Si": 6, "O_O_bonds": 0}, "structure_from_the_learned_potentials": {"cell_angstrom": [10.5, 10.5, 29.0], "elements": "Si Si O O Si O Si O Si Si O O O O O O Si O O Si O O Si O O O O O Si O O O O Si O O Si Si O O Si O Si Si O O Si Si O O O O O O Si O O O O O O O Si O O Si O Si Si O O Si O O O O O O Hf O Hf O O O Hf O O O O O O O Hf O O Hf O O O Hf O Hf Hf Hf Hf O Hf O Hf Hf O Hf O O O O O Hf O O Hf Hf O O Hf Hf O O O O O O O O O Hf Hf O O O Hf O Hf Hf O Lu B O O O Lu B O O B O Lu O B O O Lu O O", "tags": "01010000111000011101111001001111111001100001110001010110001110011110111022211112211121111122122211112122122121122121211221212111121112221121111211111111111111111111", "positions_angstrom": [[4.026, 0.804, 6.083], [8.087, 3.86, 11.74], [7.85, 9.579, 5.237], [8.024, 6.735, 9.705], [6.425, 9.243, 5.994], [7.815, 1.216, 8.45], [9.622, 6.257, 5.912], [5.628, 2.714, 8.73], [4.862, 7.748, 10.857], [2.705, 2.001, 11.136], [10.385, 4.347, 9.605], [0.784, 2.546, 5.392], [5.471, 4.987, 5.443], [0.204, 5.222, 5.212], [9.85, 6.064, 7.531], [5.614, 7.681, 9.427], [6.91, 2.079, 9.572], [1.543, 9.926, 9.437], [6.724, 6.075, 7.504], [6.57, 6.42, 9.046], [9.657, 4.029, 12.006], [3.422, 4.336, 9.919], [0.466, 4.038, 11.095], [9.876, 7.841, 5.565], [8.093, 5.905, 5.402], [4.399, 9.249, 11.229], [2.8, 4.302, 5.331], [1.184, 4.244, 7.404], [7.262, 6.808, 12.649], [3.632, 9.44, 13.762], [1.682, 6.176, 9.046], [2.665, 1.714, 9.5], [5.591, 1.266, 13.671], [4.749, 4.087, 9.012], [5.832, 5.12, 9.657], [3.598, 0.368, 7.616], [8.024, 10.09, 8.36], [2.576, 5.667, 10.316], [5.848, 7.294, 12.044], [4.524, 2.376, 5.927], [1.084, 0.961, 5.695], [5.212, 10.276, 5.61], [9.383, 9.387, 5.806], [8.77, 8.002, 10.395], [1.505, 5.238, 11.465], [3.924, 2.753, 11.846], [1.238, 4.073, 5.793], [2.177, 0.593, 8.405], [4.113, 4.438, 7.584], [2.624, 0.585, 11.959], [6.049, 7.687, 5.596], [3.59, 6.774, 10.839], [2.629, 0.649, 5.214], [8.163, 9.394, 9.812], [6.755, 1.279, 12.536], [6.734, 9.429, 7.597], [9.28, 9.691, 7.412], [1.032, 0.646, 7.283], [7.794, 3.283, 10.247], [1.224, 2.658, 11.354], [10.363, 7.97, 10.148], [10.432, 10.447, 5.114], [4.257, 4.004, 6.026], [6.467, 1.214, 10.914], [7.449, 5.281, 12.128], [0.811, 9.201, 10.707], [10.299, 9.981, 11.708], [0.467, 5.274, 8.424], [3.144, 9.606, 12.194], [8.453, 7.84, 12.023], [1.926, 8.622, 11.765], [6.55, 6.152, 5.91], [5.457, 9.792, 23.075], [7.923, 8.372, 21.732], [2.908, 9.915, 23.188], [7.084, 0.331, 16.59], [2.651, 4.198, 14.257], [3.001, 4.466, 18.458], [0.929, 4.584, 18.875], [10.43, 9.943, 23.231], [9.759, 1.369, 22.878], [9.254, 8.824, 15.303], [0.249, 8.26, 21.254], [2.266, 1.183, 17.425], [9.526, 4.706, 22.745], [1.564, 10.166, 19.456], [1.9, 7.663, 16.629], [6.819, 6.55, 19.626], [4.968, 1.531, 18.088], [0.31, 4.691, 21.052], [3.019, 6.573, 23.116], [7.947, 4.52, 21.561], [3.411, 0.934, 19.085], [0.523, 3.032, 23.024], [8.392, 6.398, 23.206], [6.679, 9.977, 21.505], [1.281, 2.137, 15.537], [8.814, 0.486, 18.765], [5.265, 5.039, 21.042], [0.919, 4.353, 15.01], [5.487, 1.316, 21.269], [2.096, 8.291, 18.546], [4.162, 8.255, 22.626], [1.852, 3.028, 21.499], [5.797, 8.248, 18.949], [2.675, 8.282, 21.212], [1.564, 9.978, 21.582], [8.226, 5.481, 16.35], [4.214, 1.069, 22.879], [8.736, 9.594, 17.112], [9.581, 5.705, 18.65], [9.584, 8.047, 22.783], [0.332, 6.458, 23.087], [5.38, 8.305, 20.97], [2.752, 4.82, 21.271], [0.8, 4.867, 16.895], [5.74, 1.759, 23.886], [4.643, 5.214, 19.046], [9.612, 3.682, 14.593], [8.61, 2.978, 23.587], [6.888, 6.347, 21.688], [6.955, 1.473, 18.437], [7.998, 0.888, 22.157], [6.544, 10.088, 19.462], [4.282, 4.956, 22.78], [7.79, 3.829, 15.298], [3.078, 7.279, 14.584], [10.324, 8.578, 17.922], [1.554, 6.592, 19.41], [3.438, 3.033, 22.949], [0.136, 1.177, 21.111], [5.972, 4.44, 14.753], [4.926, 8.532, 15.492], [5.511, 6.785, 23.062], [2.692, 1.164, 21.357], [1.646, 6.482, 21.517], [9.366, 9.726, 13.47], [3.881, 9.529, 18.648], [5.97, 4.311, 23.566], [1.74, 2.586, 19.508], [0.126, 1.324, 18.779], [3.656, 1.714, 15.517], [7.942, 4.561, 18.437], [6.799, 2.826, 22.647], [7.681, 2.926, 17.031], [6.291, 6.58, 15.966], [1.956, 7.124, 15.364], [0.854, 6.448, 14.893], [4.153, 7.084, 18.558], [7.074, 3.112, 19.531], [4.366, 3.218, 13.867], [0.194, 1.193, 15.524], [9.881, 3.138, 18.658], [10.202, 0.762, 16.713], [2.48, 1.698, 16.178], [6.012, 5.074, 17.631], [10.047, 6.752, 16.812], [7.314, 6.984, 14.204], [3.894, 8.378, 14.628], [7.699, 0.062, 13.007], [7.468, 2.766, 12.813], [5.282, 0.23, 15.536], [7.174, 8.135, 17.367], [10.286, 0.732, 14.335]]}, "structure_after_r2SCAN": {"cell_angstrom": [10.5, 10.5, 29.0], "elements": "Si Si O O Si O Si O Si Si O O O O O O Si O O Si O O Si O O O O O Si O O O O Si O O Si Si O O Si O Si Si O O Si Si O O O O O O Si O O O O O O O Si O O Si O Si Si O O Si O O O O O O Hf O Hf O O O Hf O O O O O O O Hf O O Hf O O O Hf O Hf Hf Hf Hf O Hf O Hf Hf O Hf O O O O O Hf O O Hf Hf O O Hf Hf O O O O O O O O O Hf Hf O O O Hf O Hf Hf O Lu B O O O Lu B O O B O Lu O B O O Lu O O", "tags": "01010000111000011101111001001111111001100001110001010110001110011110111022211112211121111122122211112122122121122121211221212111121112221121111211111111111111111111", "positions_angstrom": [[4.026, 0.804, 6.083], [8.071, 3.856, 11.705], [7.85, 9.579, 5.237], [7.981, 6.724, 9.683], [6.425, 9.243, 5.994], [7.815, 1.216, 8.45], [9.622, 6.257, 5.912], [5.628, 2.714, 8.73], [4.824, 7.791, 10.766], [2.63, 2.006, 11.075], [10.353, 4.359, 9.589], [0.784, 2.546, 5.392], [5.471, 4.987, 5.443], [0.204, 5.222, 5.212], [9.85, 6.064, 7.531], [5.55, 7.685, 9.328], [6.903, 2.079, 9.554], [1.575, 9.89, 9.388], [6.724, 6.075, 7.504], [6.53, 6.419, 9.033], [9.641, 4.09, 12.005], [3.394, 4.35, 9.897], [0.444, 4.075, 11.072], [9.876, 7.841, 5.565], [8.093, 5.905, 5.402], [4.326, 9.283, 11.132], [2.8, 4.302, 5.331], [1.184, 4.244, 7.404], [7.217, 6.801, 12.573], [3.524, 9.446, 13.665], [1.678, 6.189, 9.016], [2.579, 1.763, 9.447], [5.508, 1.316, 13.644], [4.735, 4.08, 9.016], [5.809, 5.119, 9.66], [3.598, 0.368, 7.616], [8.024, 10.09, 8.36], [2.564, 5.687, 10.291], [5.86, 7.346, 11.904], [4.524, 2.376, 5.927], [1.084, 0.961, 5.695], [5.212, 10.276, 5.61], [9.383, 9.387, 5.806], [8.756, 7.981, 10.342], [1.475, 5.276, 11.426], [3.896, 2.715, 11.716], [1.238, 4.073, 5.793], [2.177, 0.593, 8.405], [4.113, 4.438, 7.584], [2.522, 0.588, 11.873], [6.049, 7.687, 5.596], [3.572, 6.797, 10.807], [2.629, 0.649, 5.214], [8.127, 9.375, 9.799], [6.642, 1.266, 12.485], [6.734, 9.429, 7.597], [9.28, 9.691, 7.412], [1.032, 0.646, 7.283], [7.82, 3.265, 10.217], [1.17, 2.684, 11.339], [10.338, 7.928, 10.034], [10.432, 10.447, 5.114], [4.257, 4.004, 6.026], [6.384, 1.231, 10.862], [7.407, 5.266, 12.08], [0.767, 9.168, 10.61], [10.21, 9.957, 11.536], [0.467, 5.274, 8.424], [3.058, 9.614, 12.093], [8.462, 7.791, 11.973], [1.858, 8.605, 11.691], [6.55, 6.152, 5.91], [5.061, 9.631, 22.699], [7.527, 8.212, 21.356], [2.512, 9.755, 22.812], [6.824, 0.144, 16.288], [2.392, 4.18, 14.03], [2.652, 4.255, 18.05], [0.567, 4.45, 18.505], [10.035, 9.782, 22.855], [9.363, 1.208, 22.502], [9.082, 8.738, 15.067], [-0.148, 8.092, 20.875], [1.977, 0.986, 17.065], [9.13, 4.546, 22.369], [1.204, 10.056, 19.098], [1.57, 7.581, 16.27], [6.476, 6.363, 19.257], [4.647, 1.202, 17.584], [-0.079, 4.539, 20.682], [2.623, 6.412, 22.74], [7.551, 4.36, 21.185], [3.081, 0.73, 18.718], [0.127, 2.871, 22.649], [7.996, 6.238, 22.83], [6.283, 9.816, 21.129], [0.97, 2.141, 15.323], [8.467, 0.334, 18.479], [4.872, 4.874, 20.669], [0.615, 4.3, 14.684], [5.091, 1.156, 20.893], [1.665, 8.151, 18.19], [3.766, 8.094, 22.25], [1.456, 2.867, 21.123], [5.453, 8.06, 18.58], [2.279, 8.121, 20.836], [1.168, 9.818, 21.206], [7.877, 5.285, 16.097], [3.818, 0.908, 22.503], [8.421, 9.447, 16.849], [9.226, 5.58, 18.32], [9.188, 7.887, 22.407], [-0.064, 6.298, 22.711], [4.994, 8.128, 20.588], [2.357, 4.659, 20.895], [0.468, 4.839, 16.548], [5.344, 1.598, 23.511], [4.256, 5.042, 18.675], [9.32, 3.487, 14.493], [8.214, 2.818, 23.211], [6.492, 6.186, 21.312], [6.626, 1.294, 18.123], [7.602, 0.728, 21.781], [6.172, 9.908, 19.098], [3.886, 4.795, 22.404], [7.474, 3.637, 15.032], [2.758, 7.275, 14.249], [10.043, 8.426, 17.656], [1.222, 6.416, 19.039], [3.042, 2.872, 22.573], [-0.252, 1.043, 20.742], [5.705, 4.474, 14.485], [4.617, 8.354, 15.394], [5.115, 6.624, 22.686], [2.296, 1.003, 20.981], [1.25, 6.322, 21.142], [9.217, 9.646, 13.278], [3.5, 9.346, 18.308], [5.574, 4.151, 23.191], [1.363, 2.447, 19.131], [-0.232, 1.21, 18.466], [3.33, 1.687, 15.206], [7.596, 4.408, 18.148], [6.404, 2.665, 22.271], [7.285, 2.727, 16.729], [5.946, 6.384, 15.701], [1.62, 7.067, 15.004], [0.526, 6.389, 14.512], [3.843, 6.9, 18.133], [6.678, 2.924, 19.216], [4.134, 3.198, 13.748], [-0.098, 1.173, 15.278], [9.495, 3.022, 18.31], [9.882, 0.689, 16.432], [2.168, 1.637, 15.882], [5.647, 4.854, 17.31], [9.642, 6.634, 16.464], [7.183, 6.995, 14.119], [3.635, 8.299, 14.471], [7.546, -0.001, 12.861], [7.409, 2.746, 12.741], [4.924, 0.147, 15.447], [6.956, 7.951, 17.081], [10.098, 0.694, 14.067]]}, "run_times": ["melt and quench of 2 cells with the learned potential PET-MAD, 64 runs (164 atoms): 3,859 to 5,714 s each on 4 vCPUs (AMD EPYC, Intel Xeon).", "r²SCAN relaxation, 127 runs (164 atoms): 118 to 786 s each on 16 vCPUs (AMD EPYC, Intel Xeon).", "HSE06 single point, 4 runs (164 atoms): 453 to 815 s each on 16 vCPUs (AMD EPYC, Intel Xeon)."]}